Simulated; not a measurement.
{"formula": "IrCu3Zn4", "space_group": "Pmma", "property": "electric field gradients and quadrupole couplings", "method": {"name": "r²SCAN", "program": "dft", "known_error": "These runs use's own PAW data, which differ from the ground state's."}, "notes": ["The gradients are for atoms at rest. Vzz is the tensor's principal value of largest size. A coupling is the size of eQVzz/h, for the isotope's tabulated quadrupole moment Q (Stone, IAEA, INDC(NDS)-0833, 2021). A site's number counts its element's sites in the structure's order.", "Spin–orbit coupling is left out, which can move the gradients at and beside Ir. In our tests it moved some heavy elements' by next to nothing, and Bi's in Bi₂Se₃ by over half."], "caution": "Some of these results are doubtful; see the notes after them.", "values": {"sites": {"Ir": {"Vzz_1e21_V_per_m2": 10.8, "asymmetry": 0.42, "Vzz_axis": "at 44° to its shortest bond (to Zn)", "isotope": "191Ir", "quadrupole_coupling_size_MHz": 214, "highest_NQR_line_MHz": 110}, "Cu1": {"Vzz_1e21_V_per_m2": -3.89, "asymmetry": 0.6, "isotope": "63Cu", "quadrupole_coupling_size_MHz": 20.7, "highest_NQR_line_MHz": 11.0}, "Cu2": {"Vzz_1e21_V_per_m2": -2.46, "asymmetry": 0.64, "isotope": "63Cu", "quadrupole_coupling_size_MHz": 13.1, "highest_NQR_line_MHz": 6.97}, "Cu3": {"Vzz_1e21_V_per_m2": -0.77, "asymmetry": 0.5, "isotope": "63Cu", "quadrupole_coupling_size_MHz": 4.09, "highest_NQR_line_MHz": 2.13}, "Zn1": {"Vzz_1e21_V_per_m2": -3.99, "asymmetry": 0.68, "isotope": "67Zn", "quadrupole_coupling_size_MHz": 11.8, "highest_NQR_line_MHz": 3.28}, "Zn2": {"Vzz_1e21_V_per_m2": -3.4, "asymmetry": 0.91, "isotope": "67Zn", "quadrupole_coupling_size_MHz": 10.0, "highest_NQR_line_MHz": 2.69}}}, "structure": {"cell": {"a": 8.552, "b": 5.443, "c": 4.412}, "sites": [["Ir", "2a", 0, 0, 0], ["Cu", "2b", 0, 0.5, 0], ["Cu", "2e", 0.25, 0, 0.3785], ["Cu", "2f", 0.25, 0.5, 0.3747], ["Zn", "4h", 0, 0.2533, 0.5], ["Zn", "4k", 0.25, 0.2539, 0.8838]], "relaxed_in": "r²SCAN", "starting_structure": "a calculated one from the Alexandria database"}, "ground_state": {"method": "r²SCAN", "program": "dft", "energy_above_hull_meV_per_atom": 42, "magnetic_order": "none"}, "notes_on_the_results": {"notes": ["By Löwdin's projections in the DFT code, Ir's d orbitals hold 8.61 electrons, and dxy + dx²−y² − (dxz + dyz)/2 − dz² is −0.01, with z along the axis of Vzz. These counts move charge from anions to cations, so they compare only between sites with like neighbours, and to about 0.03 electron. A positive imbalance makes Vzz more positive, but uneven p orbitals, which aren't counted, often outweigh it.", "The gradient at Ir is less sure than the known error says.", "At Cu1, Cu2, Cu3, Zn1 and Zn2, a coarser mesh of k-points may change the gradient by up to a quarter, or by 0.04 × 10²¹ V/m² where it is small.", "Where the asymmetry is near 1, Vzz's sign and axis say little.", "The remaining notes are on the crystal's structure and ground state.", "Started from a learned potential's guess instead, DFT relaxes the crystal into another form, with space group P4/mmm and 12.80 Å³ per atom, which is 4 meV per atom lower."]}, "run_times": {"this_property": ["r²SCAN single point with electric field gradients (16 atoms, 972 k-points): 3.1 min on 4 vCPUs (Intel Xeon).", "r²SCAN single point with electric field gradients on a coarser k-mesh as a check (16 atoms, 450 k-points): 57 s on 4 vCPUs (Intel Xeon).", "r²SCAN single point (16 atoms, 450 k-points): 25 s on 16 vCPUs (Intel Xeon).", "Together these used 23 vCPU-minutes."]}}